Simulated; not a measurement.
{"formula": "K2Cl3F6", "space_group": "P-1", "property": "orbital make-up of the electronic states", "method": {"name": "r²SCAN, with Löwdin's projections of the states", "program": "our DFT code", "known_error": "In our tests on 61 crystals, our DFT code and VASP agreed within 0.05 eV on a centre and 1 point on a share nine times in ten, but another choice of orbitals often changes a share by 10 to 60% of itself, and typically moves a centre by 0.1 eV, or by 0.3 for an early metal's d and 0.7 for a metal's p."}, "notes": ["Our DFT code projects the states on free atoms' orbitals, made orthogonal by Löwdin's method, and our own script averages over energy, so counts and shares are approximate.", "A shell's centre is the mean energy of the middle 80% of its filled states, over all its element's atoms, and its marks are the means around their 10% and 90% points. Its count includes its share of the bonds, so a formally empty shell has one too.", "What a shell has below the lowest energy that is counted, as in the 2s bands of N, O and F, is left out, so its count can be short.", "Energies are from the valence-band top, and states are counted down to −12 eV, or −17 for K 3p. A shell may have gaps between its marks, so its centre is a mean and needn't be a level. Weight in a distant band can pull a mark far out, and the centre too.", "The shares of the highest filled and the lowest empty state are means over any states that are degenerate with them. Those within 0.3 eV can differ, since a flatter band nearby can outweigh that state.", "The rest of the states lies in shells that aren't named, such as most elements' outer s, or in no orbital, as between the atoms. Most metals' empty p shells aren't projected on, so their neighbours' counts and shares take in part of that weight.", "The remaining notes are on the crystal's structure and ground state.", "r²SCAN can choose the wrong magnetic order, or give one to a crystal that really has none."], "caution": "The crystal's structure or ground state is in some doubt; see the notes after the results.", "values": {"filled_shells": {"K 3p": {"electrons_per_atom": 6.0, "centre_eV": -11.02, "lower_mark_eV": -11.1, "upper_mark_eV": -10.9}, "Cl 3p": {"electrons_per_atom": 4.4, "centre_eV": -2.74, "lower_mark_eV": -6.3, "upper_mark_eV": -0.4}, "F 2p": {"electrons_per_atom": 5.4, "centre_eV": -3.28, "lower_mark_eV": -5.9, "upper_mark_eV": -1.4}}, "shares_within_0.3_eV_of_the_valence_band_top_percent": {"Cl 3p": 73, "F 2p": 27, "the rest": 1}, "shares_within_0.3_eV_of_the_conduction_band_bottom_percent": {"Cl 3p": 79, "F 2p": 21}, "shares_of_the_highest_filled_state_percent": {"Cl 3p": 75, "F 2p": 25, "the rest": 1}, "shares_of_the_lowest_empty_state_percent": {"Cl 3p": 78, "F 2p": 21, "the rest": 1}}, "structure": {"cell": {"a": 4.589, "b": 6.974, "c": 7.365, "alpha": 67.42, "beta": 83.79, "gamma": 78.69}, "sites": [["K", "2i", 0.2951, 0.4795, 0.7995], ["Cl", "1a", 0, 0, 0], ["Cl", "2i", 0.342, 0.0098, 0.3309], ["F", "2i", 0.1727, 0.7277, 0.0347], ["F", "2i", 0.2659, 0.2985, 0.2259], ["F", "2i", 0.4143, 0.7249, 0.4289]], "relaxed_in": "r²SCAN", "starting_structure": "a calculated one from the Alexandria database"}, "ground_state": {"method": "r²SCAN", "program": "our DFT code", "energy_above_hull_meV_per_atom": 27, "magnetic_order": "antiferromagnetic", "kind_of_order_is_decided_in_this_method": false}, "notes_on_the_results": {"notes": ["The highest energy at which K 3p holds most of the states is −10.90 eV, and the next band begins 3.90 eV above that.", "The remaining notes are on the crystal's structure and ground state.", "The crystal's relaxation began in space group C2/c with 22 atoms in the primitive cell, and didn't keep that symmetry.", "The magnetic order is undecided, since the lowest states are too close to rank with confidence.", "In r²SCAN, a gap as narrow as this crystal's is often half the real one, or less."]}, "run_times": {"this_property": ["Our DFT code, r²SCAN single point with density of states (44 atoms, 63 k-points, 260-point k-mesh for the density of states, spin-polarised): 8.8 min on 16 vCPUs (Intel Xeon)."]}}